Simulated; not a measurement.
{"defect": "one of the stack's own As–As bonds", "passivant": "H and OH", "place": "1.2 Å into the In₀.₅Ga₀.₅As from interface 1, the upper As-terminated (001) face of In₀.₅Ga₀.₅As under Al₂O₃", "stack": "Al₂O₃ on As-terminated In₀.₅Ga₀.₅As(001)", "series": ["the passivants of one bond (at As100–As103, one of the stack's own As–As bonds) in a stack of Al₂O₃ on As-terminated In₀.₅Ga₀.₅As(001), by the passivant"], "model": "The clean cell has 247 atoms and is 11.8 × 11.7 Å in the plane. It repeats 20 Å of In₀.₅Ga₀.₅As and 12 Å of amorphous Al₂O₃, with no vacuum. The cell is a periodic stack of 20 Å of In₀.₅Ga₀.₅As(001), at its own r²SCAN lattice in the plane, and 12 Å of amorphous Al₂O₃, of about 3.2 g/cm³. The alloy is ordered, with In and Ga in alternate planes that are normal to the interface. The channel's two faces have 13 As–Al and 4 As–H bonds, and 4 As–As between their own atoms. The film has just enough oxygen to close every shell. The learned potentials NEP89 and PET-MAD melted the film and cooled it over about 110 ps, with restraints that kept the faces' chosen bonds, the layers and a small dipole, and kept it from crystallising. It was chosen from several such quenches for a clean gap and a weak field in the channel, in r²SCAN. r²SCAN made and undid 12 defects in it, to let it settle, and relaxed its atoms and its period. A real interface has many local structures, and this is only one model. Its faces' As was allowed to bond to the film's metal but not to O, which sets a large dipole. Seven As atoms there are threefold. In HSE06 the film's bands, and probably its defects' levels with them, lie 1.7 eV lower against the channel than on a cation-terminated (001) face, and the barrier for electrons is 1.1 eV in place of 2.8. Measured barriers are nearer the latter.", "method": "Plane-wave PAW DFT in our DFT code, with waves that fade out about a cutoff of 510 eV and end at 561, the one k-point (¼, ¼, ¼) and 0.01 eV of Gaussian smearing. The meta-GGA r²SCAN and the screened hybrid HSE06 each relaxed all the atoms, at a fixed lattice. The learned potential PET-MAD, which knows no charge, relaxed 44 starts of the bare defect and 64 with the passivant, and proposed their forms. Rough neutral single points, and then the relaxed states' orbitals, suggested which charges could be stable with the Fermi level between about -1.6 and 1.4 eV on HSE06's scale below. No charge past ±4 was tried, nor past ±2 in a cell that differs from the clean one only by an O atom or an added H. r²SCAN relaxed the likeliest forms, and any that were built by rule, with the charge +2, +1 or 0 when bare and +2, +1, 0, −1 or −2 with the passivant. In each charge that the bare defect or the passivated one held, it also relaxed any new form among the lowest two that another learned potential found from those forms and 32 or more distortions. For the bare and the passivated defect that search had two rounds, whose starts and forms are counted together, repeats included. The second had more and other distortions, and handed up to twice as many forms to r²SCAN. HSE06 relaxed the lowest of them, and further starts. Each charge's lowest state was then solved again with a free spin and a search for lower electronic states. A charge counts only if it stays at the defect, and its periodic images are removed by this study's own solution of Komsa and Pasquarello's model for layered dielectrics. The single points are only of the charges that HSE06 holds. So small a cell can't show a shallow level. A layer's band edges are calculated apart, in the same functional on a k-mesh, and lined up by the potential at its inner atoms. They are the bulk material's, and lack a thin layer's confinement, though a monolayer's are those of the lone sheet. A crystal's have r²SCAN's shift from spin–orbit coupling, which nothing else has, and a glass's lie in the tails of its bands. No energy has vibrations or temperature.", "known_errors": "Against 10 measured activation energies of H₂'s reaction with dangling bonds and of the H's loss, with zero-point terms, HSE06 was 0.35 eV off on average (16% of their size). That missed our marks, but beat predicting no change between like cases. The others' mean misses were: HISS 0.36 eV (17%), r²SCAN 0.39 eV (18%). At the Si and Ge of a channel, its barriers counted from H₂ in the gas were on average 0.33 eV too low (21%), and its energies to free an H atom 0.48 eV too high (18%). Some of the measured barriers count from H₂ dissolved in the oxide, which could move that first error by 0.1 eV (6%) either way. Those are all in Si, SiGe, SiC or SiO₂, and no other material's, passivant's or step's energy was checked. r²SCAN's anharmonic X–H stretches were on average 2.6% from 12 measured ones, some of them on free surfaces. That failed our check, as it did no better between like cases than predicting no change. Against 10 measured levels of dangling bonds at Si and SiC under SiO₂, HSE06 was 0.58 eV off on average (28% of the gap). That failed our check, as it did no better between like cases than predicting no change. On Si its +1/0 levels were on average 0.31 eV too low (28%), and its 0/−1 levels 0.13 eV too high (12%). On SiC those of a C adatom over a second-layer C, which may not be the measured centre, were 2.01 eV too high (62%). Against 46 measured levels of main-group defects in bulk crystals, placed in the middle of such stacks' channels, HSE06 gave a value for 43, and was 0.13 eV off on average (7% of the gap). That missed our marks, but beat predicting no change between like cases. Against 24 measured levels of transition metals placed likewise, HSE06 was 0.18 eV off on average (13% of the gap). That passed our check. Against 9 measured levels in insulators, which are less surely assigned, HSE06 gave a value for 7, and was 0.54 eV off on average (8% of the insulator's calculated gap), mostly too low. That missed our marks, but beat predicting no change between like cases. Against 36 measured valence offsets at insulators, HSE06 was 0.73 eV off on average (36% of their size), mostly too low. That missed our marks, but beat predicting no change between like cases. HSE06's isotropic hyperfine couplings were a median of 22% from 9 measured ones. That missed our marks, but beat predicting no change between like cases. This stack's HSE06 barrier for holes from In₀.₅Ga₀.₅As into amorphous Al₂O₃, as a mean over its interfaces, is 1.17 eV (44%) over one laboratory's measurement. This stack's HSE06 barrier for electrons from the valence edge of In₀.₅Ga₀.₅As into amorphous Al₂O₃, as a mean over its interfaces, is 1.76 eV (52%) under the median of 2 laboratories' measurements. A 4×4 k-mesh moved r²SCAN's formation energies of seven defects by up to 0.03 eV (about 1%) in a stack on Si that is 12 Å wide, and a Si vacancy's by 0.18 eV (about 5%) in one of 11 Å. The search for forms had one round unless the method says two, and it can miss a lower one, above all in a glass. After one round, a harder search put some charge over 0.1 eV lower in r²SCAN in 18 of 70 random defects, by 0.55 eV on average (19% of those formation energies) and up to 1.3. After two, a third round did so in 8 of 50 others, by 0.47 eV on average (23% of those formation energies) and up to 1.0. A state with fewer than two unpaired electrons had our DFT code's light search for lower electronic states, and its standard one lowered none of 180 such states. In 139 defects, VASP's r²SCAN levels on the same structures differed by 0.02 eV on average (0.8% of the first layer's HSE06 gap). In 73 cases drawn at random, a wider search from another seed found a passivated form over 0.1 eV lower in r²SCAN for 21, by up to 3.44 eV (74% of its binding energy). In 69 cases, VASP's r²SCAN binding energy on the same structures differed by 0.03 eV on average (0.5%).", "notes": ["In each charge the search preferred forms in which each group stays whole. One with other bonds can be lower.", "At a level outside the gap of In₀.₅Ga₀.₅As, one of the two charges would in time give its carrier to those bands. It stays at the defect here, since this thin cell's gap is wider or its own atoms hold it.", "With the passivant: In HSE06 these atoms have left their sites in the clean stack, by up to 1.5 Å: in charge 0, As100. The energies and levels of such a charge include that rearrangement."], "conventions": "Edges, levels and orbitals count from each functional's own valence edge of In₀.₅Ga₀.₅As, where that layer comes nearest to the bare defect. A built-in field makes that edge vary with depth, which moves any energy that changes the charge. A binding energy is what it takes to remove the passivant, and a reaction energy is negative where passivation gives energy off. An energy at an edge or at mid-gap has the Fermi level there in In₀.₅Ga₀.₅As, and each defect in its lowest held charge. Atoms keep their numbers in the clean stack, added ones follow those, and z runs across the layers. Each near atom is at its periodic image nearest the defect, so a bond may cross the cell's edge. An IAO charge is an atom's charge in our DFT code's intrinsic atomic orbitals.", "band_edges_eV": {"HSE06": {"In₀.₅Ga₀.₅As": {"valence": 0.0, "conduction": 0.52}, "amorphous Al₂O₃": {"valence": -4.07, "conduction": 1.37}}, "HISS": {"In₀.₅Ga₀.₅As": {"valence": 0.0, "conduction": 0.84}, "amorphous Al₂O₃": {"valence": -4.67, "conduction": 1.84}}, "TASK": {"In₀.₅Ga₀.₅As": {"valence": 0.0, "conduction": 0.83}, "amorphous Al₂O₃": {"valence": -3.77, "conduction": 2.35}}, "r²SCAN": {"In₀.₅Ga₀.₅As": {"valence": 0.0, "conduction": 0.19}, "amorphous Al₂O₃": {"valence": -3.41, "conduction": 0.96}}, "G₀W₀ from HSE06, in the bulk crystal, on HSE06's scale, with no like correction to the defect's levels": {"known_error": "G₀W₀'s edges aren't shown to be better than the hybrids'. It has no vertex terms or vibrations, its gap of Si is 1.41 eV, or 26% over the 1.12 measured at room temperature, and a start from r²SCAN made seven crystals' gaps 6 to 15% narrower.", "In₀.₅Ga₀.₅As": {"valence": -0.53, "conduction": 0.14}}}, "binding_energy_eV": {"against a free H atom and a free OH radical": {"with both in charge 0": {"HSE06": 6.37, "HISS": 6.71, "r²SCAN": 6.59}, "at the valence edge": {"HSE06": 6.37, "HISS": 6.65, "r²SCAN": 6.59}, "at mid-gap": {"HSE06": 6.37, "HISS": 6.71, "r²SCAN": 6.59}, "at the conduction edge": {"HSE06": 6.37, "HISS": 6.71, "r²SCAN": 6.59}}}, "reaction_energy_at_mid-gap_eV": {"exchanging atoms with H₂ molecules and O₂ molecules": {"HSE06": -3.71, "HISS": -4.22, "r²SCAN": -3.8}, "from H₂O": {"HSE06": -1.1, "HISS": -1.47, "r²SCAN": -1.32}}, "effect on the gap of In₀.₅Ga₀.₅As": {"bare, it is neutral across the gap; with the passivant, it is neutral across the gap": ["HSE06", "TASK", "r²SCAN"], "bare, it has a deep level in the gap; with the passivant, it is neutral across the gap": ["HISS"]}, "lowest_held_charges_as_the_Fermi_level_rises_through_that_gap": {"bare": {"HSE06": ["0"], "HISS": ["+1", "0"], "TASK": ["0"], "r²SCAN": ["0"]}, "passivated": {"HSE06": ["0"], "HISS": ["0"], "TASK": ["0"], "r²SCAN": ["0"]}}, "charge_transition_levels_eV": {"bare": {"+2/+1": {"HSE06": -0.19, "HISS": -0.19, "TASK": -0.32}, "+1/0": {"HSE06": -0.18, "HISS": 0.07, "TASK": -0.2}}, "passivated": {"0/−1, which are never the lowest together in HSE06": {"HSE06": 2.14, "HISS": 2.49, "TASK": 2.15, "r²SCAN": 1.83}, "0/−2": {"r²SCAN": 0.99}, "−1/−2, which are never the lowest together in HSE06": {"r²SCAN": 0.14}}}, "agreement_of_the_functionals": {"spread_of_the_binding_energy_at_mid-gap": "0.34 eV, or 5% of HSE06's binding energy", "all_give_the_reaction_with_the_elements_one_sign": true}, "bare_at_mid-gap_in_HSE06": [{"charge": "0", "net_spin_moment_mu_B": 0, "atoms": [{"atom": "As100", "bonds_angstrom": {"As103": 2.523, "Ga92": 2.531, "In93": 2.626}, "bond_angles_degrees": [96.9, 97.4, 105.5], "iao_charge": -0.14, "iao_charge_in_the_clean_stack": -0.14}, {"atom": "As103", "bonds_angstrom": {"Al171": 2.424, "As100": 2.523, "Ga96": 2.638, "In95": 2.66}, "bond_angles_degrees": [90.1, 107.3, 110.3, 111.0, 115.7, 119.7], "iao_charge": -0.18, "iao_charge_in_the_clean_stack": -0.18}], "distances_across_the_defect_angstrom": {"As100–As103": 2.52}, "largest_move_of_a_host_atom_angstrom": {"within 5 Å": 0.0, "beyond": 0.01}, "included_correction_for_periodic_images_eV": 0.0}], "passivated_in_HSE06": [{"charge": "0", "net_spin_moment_mu_B": 0, "atoms": [{"atom": "H248", "bonds_angstrom": {"As103": 1.513}, "iao_charge": 0.0}, {"atom": "O249", "bonds_angstrom": {"H250": 0.965, "Al117": 1.878, "Al119": 1.888}, "bond_angles_degrees": [96.2, 115.0, 128.9], "iao_charge": -0.82}, {"atom": "H250", "bonds_angstrom": {"O249": 0.965}}, {"atom": "As100", "bonds_angstrom": {"Ga92": 2.436, "As97": 2.441, "In93": 2.634}, "bond_angles_degrees": [101.5, 102.2, 103.6], "iao_charge_in_the_clean_stack": -0.14}, {"atom": "As103", "bonds_angstrom": {"H248": 1.513, "Al171": 2.479, "Ga96": 2.522, "In95": 2.64}, "bond_angles_degrees": [96.8, 98.5, 102.2, 115.1, 118.2, 119.3], "iao_charge": -0.12, "iao_charge_in_the_clean_stack": -0.18}, {"atom": "Al155", "bonds_angstrom": {"O226": 1.735, "O243": 1.756, "O174": 1.768, "O139": 1.855}, "bond_angles_degrees": [89.1, 105.1, 109.9, 115.8, 117.1, 117.8], "iao_charge": 1.36, "iao_charge_in_the_clean_stack": 1.34}, {"atom": "O164", "bonds_angstrom": {"Al235": 1.687, "Al192": 1.699}, "bond_angles_degrees": [124.3], "iao_charge": -0.94, "iao_charge_in_the_clean_stack": -0.92}, {"atom": "Al184", "bonds_angstrom": {"O215": 1.717, "O187": 1.738, "O172": 1.769, "O221": 1.81}, "bond_angles_degrees": [90.6, 91.0, 96.8, 111.2, 129.0, 129.5], "iao_charge": 1.38, "iao_charge_in_the_clean_stack": 1.35}], "distances_across_the_defect_angstrom": {"As100–As103": 4.37}, "new_bonds_angstrom": {"As97–As100": 2.44, "As103–H248": 1.51, "Al117–O249": 1.88, "Al119–O249": 1.89, "O137–Al138": 2.16, "O249–H250": 0.97}, "broken_bonds_angstrom": {"As100–As103": 4.37, "Al155–O164": 2.73, "Al184–O214": 2.73}, "largest_move_of_a_host_atom_angstrom": {"within 5 Å": 1.53, "beyond": 0.4}, "included_correction_for_periodic_images_eV": -0.04, "near_atoms_angstrom": {"H248": [1.03, -0.29, -1.17], "H250": [-1.21, 0.27, 1.12], "O249": [-0.5, 0.02, 1.73], "As100": [-1.32, 1.42, -0.8], "As103": [2.0, -1.41, -0.88], "Al117": [0.63, 1.42, 2.26], "O145": [2.12, 0.4, 1.74], "Al171": [2.11, -1.38, 1.6], "Ga92": [-2.28, -0.13, -2.42], "In93": [0.7, 2.5, -2.11], "O201": [-0.35, 2.82, 1.94], "O151": [0.81, -1.78, 2.89], "Al119": [-0.64, -0.78, 3.43], "In95": [0.62, -3.41, -1.91], "O232": [0.06, 0.87, 3.87], "H105": [-3.72, -1.33, 0.37], "As84": [-0.91, -1.92, -3.47], "O170": [-2.19, -1.73, 3.02], "O246": [2.09, -3.35, 1.44], "As87": [2.47, 1.08, -3.48], "As97": [-2.94, 3.25, -0.81], "Ga96": [3.95, -0.47, -2.17], "O191": [3.96, -1.72, 2.06], "In79": [0.83, -0.47, -4.87], "O222": [-3.76, 2.4, 2.79], "O243": [4.28, 0.73, 3.53], "O172": [-0.49, 5.18, 4.15], "O215": [-2.81, -4.44, 4.15], "Al155": [4.95, 1.92, 4.63], "O226": [3.71, 2.51, 5.69], "Al235": [2.97, 1.17, 6.69], "Al192": [3.9, -1.65, 6.37], "O139": [5.66, 3.44, 3.85], "O164": [4.17, 0.02, 6.43], "O174": [-5.31, 1.58, 5.34], "Al184": [-2.07, -5.92, 4.6], "O187": [-3.54, 4.98, 4.99], "O221": [-1.6, -5.91, 6.35]}}, {"charge": "−1", "net_spin_moment_mu_B": 1, "atoms": [{"atom": "H248", "bonds_angstrom": {"As103": 1.532}, "iao_charge": -0.03}, {"atom": "O249", "bonds_angstrom": {"H250": 0.965, "Al119": 1.865, "Al117": 1.867}, "bond_angles_degrees": [97.3, 124.9, 126.8], "iao_charge": -0.81}, {"atom": "H250", "bonds_angstrom": {"O249": 0.965}}, {"atom": "As100", "bonds_angstrom": {"Ga92": 2.356, "In93": 2.644, "As84": 2.759}, "bond_angles_degrees": [89.0, 92.5, 116.5], "iao_charge": -0.24, "iao_charge_in_the_clean_stack": -0.14}, {"atom": "As103", "bonds_angstrom": {"H248": 1.532, "Ga96": 2.49, "Al171": 2.49, "In95": 2.664}, "bond_angles_degrees": [88.5, 92.0, 93.8, 115.1, 122.3, 122.4], "iao_charge": -0.1, "iao_charge_in_the_clean_stack": -0.18}, {"atom": "As84", "bonds_angstrom": {"Ga76": 2.51, "In95": 2.596, "In79": 2.625, "As100": 2.759}, "bond_angles_degrees": [86.4, 88.7, 101.1, 103.4, 106.8, 160.4], "iao_charge": -0.2, "iao_charge_in_the_clean_stack": -0.17}, {"atom": "Ga92", "bonds_angstrom": {"As100": 2.356, "As83": 2.426, "As97": 2.543, "As99": 2.599}, "bond_angles_degrees": [92.0, 93.1, 109.1, 111.1, 118.9, 129.4], "iao_charge": 0.09, "iao_charge_in_the_clean_stack": 0.08}, {"atom": "Al184", "bonds_angstrom": {"O215": 1.726, "O187": 1.748, "O172": 1.781, "O221": 1.849}, "bond_angles_degrees": [88.9, 89.5, 96.3, 106.8, 130.1, 131.7], "iao_charge": 1.37, "iao_charge_in_the_clean_stack": 1.35}], "distances_across_the_defect_angstrom": {"As100–As103": 3.24}, "new_bonds_angstrom": {"As84–As100": 2.76, "Ga92–As97": 2.54, "As103–H248": 1.53, "Al117–O249": 1.87, "Al119–O249": 1.87, "O249–H250": 0.96}, "broken_bonds_angstrom": {"As84–Ga92": 3.6, "As100–As103": 3.24, "Al184–O214": 2.56}, "largest_move_of_a_host_atom_angstrom": {"within 5 Å": 1.35, "beyond": 0.46}, "hirshfeld_spins": {"As84": 0.13, "Ga76": 0.11, "In93": 0.06}, "hyperfine_couplings_MHz": [{"atom": "Ga76", "isotope": "Ga-69", "isotropic": 810.3, "principal_values": [782.8, 786.3, 861.8]}, {"atom": "As84", "isotope": "As-75", "isotropic": 725.4, "principal_values": [688.5, 716.2, 771.5]}, {"atom": "As100", "isotope": "As-75", "isotropic": 247.4, "principal_values": [111.5, 122.4, 508.2]}, {"atom": "In93", "isotope": "In-115", "isotropic": 382.2, "principal_values": [364.1, 373.3, 409.1]}], "localised_orbitals": [{"eV": 0.33, "spin": "up", "filling": 1.0, "share_on_the_near_atoms": 0.57, "largest_shares": {"As100": 0.25, "As84": 0.16, "Ga76": 0.11, "In93": 0.05}}], "included_correction_for_periodic_images_eV": 0.05}, {"charge": "−2", "net_spin_moment_mu_B": 0, "atoms": [{"atom": "H248", "bonds_angstrom": {"As100": 1.521}, "iao_charge": -0.02}, {"atom": "O249", "bonds_angstrom": {"H250": 0.956, "Al117": 1.812, "Al119": 1.863}, "bond_angles_degrees": [96.1, 123.0, 127.4], "iao_charge": -0.8}, {"atom": "H250", "bonds_angstrom": {"O249": 0.956}, "iao_charge": 0.39}, {"atom": "As100", "bonds_angstrom": {"H248": 1.521, "Ga92": 2.425, "In93": 2.561}, "bond_angles_degrees": [92.1, 93.2, 107.3], "iao_charge": -0.18, "iao_charge_in_the_clean_stack": -0.14}, {"atom": "As103", "bonds_angstrom": {"Ga96": 2.433, "Al171": 2.464, "In95": 2.609, "Al114": 2.656}, "bond_angles_degrees": [62.3, 104.6, 107.7, 119.8, 123.2, 125.1], "iao_charge_in_the_clean_stack": -0.18}, {"atom": "Al117", "bonds_angstrom": {"O201": 1.706, "O232": 1.805, "O249": 1.812, "O145": 1.869}, "bond_angles_degrees": [79.3, 102.8, 105.7, 110.9, 115.3, 129.1]}, {"atom": "O220", "bonds_angstrom": {"Al225": 1.71, "Al236": 1.718}, "bond_angles_degrees": [116.0], "iao_charge": -0.96, "iao_charge_in_the_clean_stack": -0.92}, {"atom": "O137", "bonds_angstrom": {"Al178": 1.794, "Al192": 1.861, "Al138": 1.981}, "bond_angles_degrees": [91.2, 117.6, 143.2], "iao_charge": -0.88, "iao_charge_in_the_clean_stack": -0.89}], "distances_across_the_defect_angstrom": {"As100–As103": 4.04}, "new_bonds_angstrom": {"As100–H248": 1.52, "As103–Al114": 2.66, "Al117–O249": 1.81, "Al119–O249": 1.86, "O137–Al138": 1.98, "O249–H250": 0.96}, "broken_bonds_angstrom": {"As100–As103": 4.04, "Al117–O220": 2.84, "O137–Al157": 2.35, "Al155–O164": 2.86}, "largest_move_of_a_host_atom_angstrom": {"within 5 Å": 1.25, "beyond": 0.53}, "localised_orbitals": [{"eV": -0.09, "spin": "both", "filling": 1.0, "share_on_the_near_atoms": 0.47, "largest_shares": {"As103": 0.24, "As102": 0.06, "H248": 0.04}}], "included_correction_for_periodic_images_eV": 0.13}], "hydrogen's_vibrations_in_r²SCAN": {"charge": "0", "stretches_with_only_that_bond's_atoms_moving_per_cm": [{"bond": "As103–H248", "length_angstrom": 1.512, "with_H": {"harmonic": 2160, "anharmonic_fundamental": 2070}, "with_D": {"harmonic": 1538, "anharmonic_fundamental": 1492}}, {"bond": "O249–H250", "length_angstrom": 0.969, "with_H": {"harmonic": 3558, "anharmonic_fundamental": 3299}, "with_D": {"harmonic": 2590, "anharmonic_fundamental": 2453}}]}, "higher_forms_with_the_passivant": {"charge 0": {"HSE06": [{"eV_higher": 0.07, "net_spin_moment_mu_B": 0, "new_bonds_angstrom": {"As100–H248": 1.51, "Al114–O249": 1.88, "Al157–O191": 1.93, "Al210–O249": 1.84, "O249–H250": 0.96}, "broken_bonds_angstrom": {"Al184–O214": 2.49}}], "r²SCAN": [{"eV_higher": 0.14, "net_spin_moment_mu_B": 0, "new_bonds_angstrom": {"As97–As100": 2.44, "As103–H248": 1.51, "Al117–O249": 1.94, "O137–Al138": 2.22, "Al171–O249": 1.92, "O249–H250": 0.99}, "broken_bonds_angstrom": {"As100–As103": 4.24, "Al155–O164": 2.73, "Al171–O191": 3.26, "Al184–O214": 2.75}}, {"eV_higher": 0.96, "net_spin_moment_mu_B": 0, "new_bonds_angstrom": {"As100–H248": 1.54, "Al117–O249": 1.92, "Al119–O249": 1.94, "O249–H250": 0.96}}, {"eV_higher": 1.29, "net_spin_moment_mu_B": 0, "new_bonds_angstrom": {"As84–As100": 2.51, "Ga92–As97": 2.54, "As103–H248": 1.53, "Al117–O249": 1.88, "Al119–O249": 1.9, "O249–H250": 0.97}, "broken_bonds_angstrom": {"As84–Ga92": 3.76, "As100–As103": 3.32, "Al184–O214": 2.66}}, {"eV_higher": 1.33, "net_spin_moment_mu_B": 0, "new_bonds_angstrom": {"As84–As100": 2.53, "Ga92–As97": 2.55, "As103–H248": 1.53, "Al117–O249": 1.91, "Al119–O249": 1.94, "O249–H250": 0.96}, "broken_bonds_angstrom": {"As84–Ga92": 3.72, "As100–As103": 3.28, "Al184–O214": 2.67}}, {"eV_higher": 1.39, "net_spin_moment_mu_B": 0, "new_bonds_angstrom": {"As100–O249": 1.92, "As103–H248": 1.53, "Al117–O249": 1.93, "O249–H250": 0.98}, "broken_bonds_angstrom": {"As100–As103": 3.23}}, {"eV_higher": 1.67, "net_spin_moment_mu_B": 0, "new_bonds_angstrom": {"As100–H248": 1.52, "Al114–O249": 1.8, "O249–H250": 0.96}}, {"eV_higher": 1.84, "net_spin_moment_mu_B": 0, "new_bonds_angstrom": {"As100–O249": 1.9, "As103–H248": 1.5, "Al117–O249": 1.95, "O249–H250": 0.98}, "broken_bonds_angstrom": {"As100–As103": 3.28}}]}, "charge −2": {"r²SCAN": [{"eV_higher": 0.37, "net_spin_moment_mu_B": 0, "new_bonds_angstrom": {"As103–H248": 1.58, "Al117–O249": 1.82, "Al119–O249": 1.87, "O137–Al138": 2.08, "O249–H250": 0.96}, "broken_bonds_angstrom": {"As100–As103": 3.11, "Al117–O220": 3.06, "Al155–O164": 2.89}}, {"eV_higher": 0.46, "net_spin_moment_mu_B": 0, "new_bonds_angstrom": {"As103–H248": 1.57, "Al117–O249": 1.85, "Al119–O249": 1.84, "O137–Al138": 2.23, "O249–H250": 0.98}, "broken_bonds_angstrom": {"As100–As103": 3.06}}]}}, "charges_tried_and_not_held_with_the_passivant": {"r²SCAN": {"+2": "the charge or a change of bonds went elsewhere in the stack", "+1": "the charge or a change of bonds went elsewhere in the stack"}}, "run_times": ["r²SCAN relaxation in our DFT code, 10 runs (247 atoms): 98 to 838 s each on 16 vCPUs (AMD EPYC).", "search of the defect's forms with the learned potential PET-MAD, 4 runs (247 to 250 atoms): 222 to 345 s each on 16 vCPUs (AMD EPYC, Intel Xeon).", "r²SCAN single point with a search for lower states in our DFT code, 3 runs (247 atoms): 100 to 141 s each on 32 vCPUs (AMD EPYC).", "r²SCAN rough single points on the proposed forms in our DFT code, 9 runs (247 to 250 atoms): 123 to 460 s each on 16 vCPUs (AMD EPYC, AMD EPYC 9755, Intel Xeon).", "relaxations with a learned potential, and not DFT, 9 runs (247 to 250 atoms): 5 to 18 s each on one shared H100.", "HSE06 relaxation in our DFT code, 4 runs (247 atoms): 217 to 1,009 s each on 32 vCPUs (AMD EPYC).", "HSE06 single point with a search for lower states in our DFT code, 3 runs (247 atoms): 49 to 54 s each on one H200.", "HSE06 single point with a search for lower states in our DFT code, 4 runs (247 to 250 atoms): 52 to 59 s each on one H100.", "HISS single point with a search for lower states in our DFT code, 4 runs (247 atoms): 69 to 81 s each on one H200.", "TASK single point with a search for lower states in our DFT code, 4 runs (247 atoms): 102 to 189 s each on 32 vCPUs (AMD EPYC, Intel Xeon).", "r²SCAN relaxation in our DFT code, 31 runs (247 to 250 atoms): 14 to 57 s each on one H100.", "r²SCAN single point with a search for lower states in our DFT code, 3 runs (250 atoms): 15 to 18 s each on one H100.", "HSE06 relaxation in our DFT code, 5 runs (250 atoms): 23 to 125 s each on one H100.", "HISS single point with a search for lower states in our DFT code, 3 runs (250 atoms): 67 to 83 s each on one H100.", "TASK single point with a search for lower states in our DFT code, 3 runs (250 atoms): 15 to 23 s each on one H100.", "r²SCAN displacements of hydrogen in our DFT code (250 atoms): 1,298 s on 16 vCPUs (AMD EPYC 9755)."]}